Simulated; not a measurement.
{"formula": "Gd2CCl2", "space_group": "P-3m1", "property": "electric field gradients and quadrupole couplings", "method": {"name": "r²SCAN+rVV10", "program": "dft", "known_error": "In our tests on 74 crystals, none a known magnet or with a U, 83 quadrupole couplings lay typically 10% from the measured ones, but small ones can be far off, and in four salts with nearly degenerate d orbitals Fe's Mössbauer splittings were mostly 1.6 to 3 times too large."}, "notes": ["The gradients are for atoms at rest. Vzz is the tensor's principal value of largest size. A coupling is the size of eQVzz/h, for the isotope's tabulated quadrupole moment Q (Stone, IAEA, INDC(NDS)-0833, 2021).", "Spin–orbit coupling is left out, which can move the gradients at and beside Gd. In our tests it moved some heavy elements' by next to nothing, and Bi's in Bi₂Se₃ by over half.", "The gradient at Gd is less sure than the known error says: in our tests on three metals, Gd's was 0.4 to 1.6 times the measured one.", "The gradients are those of the magnetic state, whose order, uneven filling of the orbitals or slight distortion can give a site a gradient or an asymmetry that the structure's symmetry forbids. Where it makes a site's atoms differ, the largest is given. An NQR line leaves out the hyperfine field of that order, which would split it.", "The remaining notes are on the crystal's structure and ground state.", "r²SCAN+rVV10 can choose the wrong magnetic order, or give one to a crystal that really has none."], "caution": "The crystal's structure or ground state is in some doubt; see the notes after the results.", "values": {"sites": {"Gd": {"Vzz_1e21_V_per_m2": 1.56, "asymmetry": 0.25, "isotope": "155Gd", "quadrupole_coupling_size_MHz": 47.9, "highest_NQR_line_MHz": 24.2}, "C": {"Vzz_1e21_V_per_m2": 0.102, "asymmetry": 0.16}, "Cl": {"Vzz_1e21_V_per_m2": 0.38, "asymmetry": 0.07, "Vzz_axis": "along c", "isotope": "35Cl", "quadrupole_coupling_size_MHz": 0.751, "highest_NQR_line_MHz": 0.376}}}, "structure": {"cell": {"a": 3.751, "c": 9.214}, "sites": [["Gd", "2d", "1/3", "2/3", 0.1486], ["C", "1a", 0, 0, 0], ["Cl", "2d", "1/3", "2/3", 0.6617]], "relaxed_in": "r²SCAN+rVV10", "starting_structure": "a measured one from the Crystallography Open Database"}, "ground_state": {"method": "r²SCAN+rVV10", "program": "dft", "energy_above_hull_meV_per_atom": 13, "magnetic_order": "antiferromagnetic", "kind_of_order_is_decided_in_this_method": false}, "notes_on_the_results": {"notes": ["By Löwdin's projections, Cl's p orbital along the axis of Vzz holds 1.80 electrons, and the two across it 1.80 each on average. These counts move charge from anions to cations, so they compare only between sites with like neighbours, and to about 0.03 electron. In our tests an imbalance of under 0.2 electron followed the gradient poorly.", "The remaining notes are on the crystal's structure and ground state.", "The magnetic order is undecided, since the lowest states are too close to rank with confidence.", "The gap depends on the order: in r²SCAN+rVV10 and on the same k-points, another state, with a net moment of 14.0 μB per formula unit, has a gap that is 0.40 eV narrower.", "At its size, the gap in r²SCAN+rVV10 is typically 20 to 40% too narrow, by our tests, and can be under half the real one."]}, "run_times": {"this_property": ["r²SCAN+rVV10 single point with electric field gradients (10 atoms, 200 k-points, spin-polarised): 25 s on 16 vCPUs (AMD EPYC).", "r²SCAN+rVV10 single point (10 atoms, 200 k-points, spin-polarised): 29 s on 16 vCPUs (AMD EPYC).", "Together these used 14 vCPU-minutes."]}}